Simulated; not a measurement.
{"formula": "LiCuPaTe3", "space_group": "Cmcm", "property": "effective masses", "method": {"name": "r²SCAN+rVV10 without spin–orbit coupling or phonons, as the bare bands' conductivity masses, averaged over each edge's carriers at 300 K", "program": "The DFT code and BoltzTraP2 26.3.1"}, "notes": ["The layers lie in the ac plane.", "A carrier's mass is the harmonic mean over directions.", "The distance to the next band is the least at one k-point, among the states within 0.1 eV of the edge.", "Spin–orbit coupling splits a degenerate valence top, and can make the holes' density-of-states mass lighter.", "The moments are held in their order, which a real crystal may have lost at 300 K. Another order, even of nearly the same energy, can halve or double a heavy mass.", "Values are capped at 50 mₑ. A heavier mass is only rough, and the interpolation's noise can make it far too light.", "In reality an actinide's 5f bands are much changed by spin–orbit coupling and by correlation, which are left out, so the figures for any edge that is made of them are only a rough guide.", "The remaining notes are on the crystal's structure and ground state.", "Few compounds of Pa have been made, so a missing competing phase is likelier than usual.", "A partly filled 5f shell has several states in r²SCAN, and a calculation can end in one that is up to 0.1 eV per atom above the lowest, with another gap and another ranking of the magnetic orders.", "The ground state's band edges weren't searched for again with spin–orbit coupling, so its gap with that may be too wide. The ground state's two gaps alone don't show whether spin–orbit coupling has inverted the bands.", "r²SCAN+rVV10 can choose the wrong magnetic order, or give one to a crystal that really has none."], "caution": "Some of these results are doubtful; see the notes after them.", "structure": {"cell": {"a": 4.088, "b": 14.542, "c": 11.256}, "sites": [["Li", "4c", 0, 0.1839, 0.25], ["Cu", "4c", 0, 0.5283, 0.25], ["Pa", "4a", 0, 0, 0], ["Te", "4c", 0, 0.9155, 0.25], ["Te", "8f", 0, 0.3542, 0.5747]], "relaxed_in": "r²SCAN+rVV10", "starting_structure": "a calculated one from the Open Quantum Materials Database"}, "values": {"electron_mass_mₑ": 7.1, "electron_masses_by_direction_mₑ": {"along a": 3.2, "along c": 9.4, "along b": "over 50"}, "electron_mass_within_layers_mₑ": 4.8, "electron_density_of_states_mass_mₑ": 8.0, "effective_density_of_conduction_states_at_300_K_per_cm3": 5.7e+20, "distance_to_the_next_conduction_band_of_its_spin_eV": 0.0, "hole_mass_mₑ": 0.78, "hole_masses_by_direction_mₑ": {"along a": 0.3, "along b": 2.8, "along c": 6.5}, "hole_mass_within_layers_mₑ": 0.57, "hole_density_of_states_mass_mₑ": 2.1, "effective_density_of_valence_states_at_300_K_per_cm3": 7.5e+19, "distance_to_the_next_valence_band_of_its_spin_eV": 0.0}, "ground_state": {"method": "r²SCAN+rVV10", "program": "dft", "energy_above_hull_meV_per_atom": 41, "magnetic_order": "antiferromagnetic"}, "notes_on_the_results": {"notes": ["Electrons: 3.25 mₑ along a, 9.43 along c and 140 along b, with a harmonic mean of 7.14. Within the layers the mass runs from 3.25 mₑ along a to 9.43 along c, with a harmonic mean of 4.84. Their density-of-states mass, with all bands and valleys, is 8.01 mₑ. Two bands of one spin meet at the edge, to within 5 meV.", "Two bands of one spin meet at the valence top, to within 5 meV.", "HSE06 puts a band edge in another valley, so the masses may differ from these.", "The gap of these bands, 0.23 eV, is well under HSE06's, 0.91, so a light band's mass is probably too light.", "The magnetic cell is twice as large as the crystal's primitive cell. That folds the bands, so the next band can be the same one, brought from another wavevector.", "The remaining notes are on the crystal's structure and ground state.", "The ground state's moments on protactinium are the spins alone, without the orbital moments that spin–orbit coupling brings. The real moments on protactinium, and their order, may be quite different, or they may vanish.", "In r²SCAN+rVV10, a gap as narrow as this crystal's is often half the real one, or less."], "on_the_method": {"known_error": "We have no test on magnets or on bands as narrow as its electrons', whose masses depend strongly on the functional, and whose real carriers often hop as small polarons."}}, "run_times": {"this_property": ["r²SCAN+rVV10 single point with band energies, 6 runs (24 atoms, 144 k-points, spin-polarised): from 95 s (bands at 250 k-points) to 15 min (bands at 320 k-points) on 16 vCPUs, summing to 27 min.", "BoltzTraP2, band interpolation and Boltzmann transport (24 atoms, 28 bands, 500 irreducible k-points): 11 s on 4 vCPUs (Intel Xeon).", "Together these used 7.1 vCPU-hours."]}}